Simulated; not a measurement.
{"formula": "SrTeF6", "space_group": "C2/m", "property": "spin–orbit splittings at the band edges", "method": {"name": "r²SCAN with spin–orbit coupling", "program": "dft", "known_error": "In our tests on 11 semiconductors with no atom heavier than tellurium, r²SCAN's split-off energies were typically 5% under the measured ones (in Carrier and Wei, arXiv:cond-mat/0403409), while its gaps are usually too narrow, and its spin splittings have had only one test against measurement (Sakano et al., arXiv:1205.3005)."}, "notes": ["The bands, and so the gap, were made self-consistent with spin–orbit coupling, with no atom moved.", "The crystal has an inversion, which with time reversal keeps every level twofold, so no band's spins are split.", "Coordinates of k are in the reciprocal axes of the conventional cell.", "The remaining notes are on the crystal's structure and ground state.", "The gap of a halide in r²SCAN is typically 25 to 35% too narrow, by our tests.", "With spin–orbit coupling a gap in r²SCAN is usually too narrow, so it needn't be nearer the real one than the gap without."], "values": {"r²SCAN_gap_without_the_coupling_eV": 4.01, "r²SCAN_gap_with_the_coupling_eV": 3.8, "valence_top_at": "near k = (0.46, 0, 0.32)", "conduction_bottom_at": "zone-boundary point k = (0, 0, 0.5)", "valence_spin_splitting_meV": 0, "valence_spin_splitting_coefficient_α_eV_Å": 0, "conduction_spin_splitting_meV": 0, "conduction_spin_splitting_coefficient_α_eV_Å": 0}, "structure": {"cell": {"a": 7.005, "b": 6.619, "c": 5.7, "beta": 108.72}, "sites": [["Sr", "2a", 0, 0, 0], ["Te", "2d", 0, 0.5, 0.5], ["F", "4i", 0.1978, 0, 0.4648], ["F", "8j", 0.0961, 0.298, 0.7971]], "relaxed_in": "r²SCAN", "starting_structure": "a calculated one from the Alexandria database"}, "ground_state": {"method": "r²SCAN", "program": "dft", "energy_above_hull_meV_per_atom": 137, "magnetic_order": "none"}, "notes_on_the_results": {"notes": ["Without the coupling, neither edge is a threefold level that lies clear of the other bands, so no split-off energy is given."]}, "run_times": {"this_property": ["r²SCAN+SOC single point with band energies (8 atoms, 75 k-points, with a search for the band edges over many further k-points): 7 s on 16 vCPUs (AMD EPYC)."]}}